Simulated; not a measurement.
{"formula": "CaGa2O4", "space_group": "Pnma", "property": "large polarons", "method": {"name": "r²SCAN, by Fröhlich's model and Feynman's solution of it, from the band masses, the Born charges and the vibrations at Γ", "program": "dft", "known_error": "In our tests on six simple semiconductors and halides, the electrons' coupling lay within 20% of the value that follows from measurements in five (listed by Devreese, arXiv:cond-mat/0004497) and was half of it in CuCl (whose measured phonon we took from memory), and holes, edges of d or f bands and compounds of Pb, Bi or Po weren't tested."}, "notes": ["Masses are in electron masses, at the polar phonons' energy from each band edge, and α is the Fröhlich coupling. The model leaves out short-range forces, which can trap a carrier whatever its α.", "Here k is in the reciprocal vectors of the cell that is given.", "The remaining notes are on the crystal's structure and ground state.", "A real form can lie above another if it is made at high pressure or temperature. DFT can also misrank two forms, as r²SCAN puts rutile above anatase, and hcp Co above bcc.", "The gap in r²SCAN is typically 20 to 30% too narrow, by our tests."], "structure": {"cell": {"a": 9.114, "b": 2.984, "c": 10.565}, "sites": [["Ca", "4c", 0.2426, 0.25, 0.1547], ["Ga", "4c", 0.0644, 0.25, 0.3884], ["Ga", "4c", 0.0822, 0.25, 0.8959], ["O", "4c", 0.0817, 0.25, 0.5722], ["O", "4c", 0.2959, 0.25, 0.8393], ["O", "4c", 0.3824, 0.25, 0.5222], ["O", "4c", 0.4733, 0.25, 0.2836]], "relaxed_in": "r²SCAN", "starting_structure": "a calculated one from the Materials Project"}, "values": {"electron_frohlich_coupling": 1.38, "electron_polaron_binding_meV": 109, "electron_polaron_mass_m_e": 0.42, "hole_frohlich_coupling": null, "hole_polaron_binding_meV": null, "hole_polaron_mass_m_e": null, "mean_longitudinal_polar_phonon_meV": 78}, "ground_state": {"method": "r²SCAN", "program": "dft", "energy_above_hull_meV_per_atom": 8, "magnetic_order": "none"}, "notes_on_the_results": {"notes": ["ε∞ is 3.96 and ε₀ is 14.4, and 1/ε∞ − 1/ε₀, as a mean over directions, is 0.183. The longitudinal polar modes that screen most lie at about 78 meV.", "Electrons, at Γ: the conductivity mass is 0.32, and α uses ⟨√m⟩² = 0.32. Summed over the polar modes, α is 1.38, and with a mean phonon of 78 meV the length √(ħ/2mω) is 12.3 Å. The polaron is bound by 109 meV, and its mass is 0.42.", "Holes, at a point near k = (0.5, 0.15, 0.5): the conductivity mass is 3.5, and α uses ⟨√m⟩² = 4.2, over 2 bands. Summed over the polar modes, α is 4.98, and with a mean phonon of 78 meV the length √(ħ/2mω) is 3.4 Å. The polaron is bound by 416 meV, and its mass is 23. With the band's anisotropy, the coupling is taken to add to the polaron's mass as α = 5.91 would in a round band. The bands' mixing, which is left out, would make the polaron heavier. By direction and band, the masses run from about 1.6 to 15 or more, so one mass stands for them only roughly. The polaron's mass is unsure, since at so strong a coupling it rises steeply with any error in α, and the carrier may trap itself. None of these numbers for the holes counts as a value, since in r²SCAN another valley, or a flat stretch of the band, lies within 0.05 eV of their edge, and the model leaves that out.", "The remaining notes are on the crystal's structure and ground state.", "The crystal lies 8 meV per atom above another structure of this formula, a measured one (COD 2002270) in space group Pna2_1."]}, "run_times": {"this_property": ["r²SCAN DFPT Γ-point phonons, permittivity and Born charges with their ground state (28 atoms, 40 k-points, 160-point k-mesh for the field's response in a reduced basis): 7.7 min on 16 vCPUs (AMD EPYC).", "r²SCAN single point with band energies, 2 runs (28 atoms, 40 k-points): 16 s (bands at 56 k-points) and 16 s (bands at 98 k-points) on 16 vCPUs (AMD EPYC).", "r²SCAN single point with band energies, 3 runs (28 atoms, 40 k-points, bands at 7 k-points): 18 to 31 s each on 4 vCPUs (Intel Xeon), summing to 68 s.", "Together these used 2.3 vCPU-hours."]}}